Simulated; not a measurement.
{"formula": "CaLa4Te5", "space_group": "I4/m", "property": "Bader charges", "method": {"name": "r²SCAN+rVV10, with Bader's analysis of the density", "program": "our DFT code", "known_error": "In our tests on over 100 crystals, our DFT code's and VASP's mean charges of an element differed by 0.01 e in the median, and by about 0.3 e at most, in perchlorates, where our DFT code's match a calculation with all the electrons."}, "notes": ["A Bader charge is not an oxidation state: in a salt it's usually smaller, and in an alloy it also counts how the atoms share the space.", "Our own script averages the atoms' charges, and gives any maximum of the density on a bond between two like atoms of a non-metal or metalloid to those atoms.", "Electrons between the atoms, as in an electride, count as an atom's unless the density has a maximum there.", "The values leave out spin–orbit coupling."], "caution": "The crystal's structure or ground state is in some doubt; see the notes after the results.", "values": {"mean_charges_e": {"Ca": 1.43, "La": 1.5, "Te": -1.49}, "mean_basin_volumes_Å3": {"Ca": 14.8, "La": 24.9, "Te": 43.8}}, "structure": {"cell": {"a": 10.176, "c": 6.44}, "sites": [["Ca", "2a", 0, 0, 0], ["La", "8h", 0.1962, 0.4023, 0], ["Te", "2b", 0, 0, 0.5], ["Te", "8h", 0.0993, 0.7085, 0]], "relaxed_in": "r²SCAN+rVV10", "starting_structure": "a calculated one from the Alexandria database"}, "ground_state": {"method": "r²SCAN+rVV10", "program": "our DFT code", "energy_above_hull_meV_per_atom": 20, "magnetic_order": "none"}, "notes_on_the_results": {"notes": ["The remaining notes are on the crystal's structure and ground state.", "Another structure of this formula, one from Alexandria in space group I4/mmm, lies 6 meV per atom below the crystal."]}, "run_times": {"this_property": ["Our DFT code, r²SCAN+rVV10 single point with Bader charges (10 atoms, 256 k-points): 21 s on 16 vCPUs (Intel Xeon)."]}}